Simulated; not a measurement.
{"material": "HfO2 with Al on 6.25% of the cation sites and Ta on 6.25% of the cation sites, as a (001) film at 0% biaxial strain", "series": ["Fluorite oxides with 2 Al on cation sites and 2 Ta on cation sites, in a cell of 32 formula units, as a (001) film at 0% strain: the host changes", "HfO2 with 2 X on cation sites and 2 Ta on cation sites, in a cell of 32 formula units, as a (001) film at 0% strain: the element X changes", "HfO2 with 2 Al on cation sites and 2 Ta on cation sites, in a cell of 32 formula units, as a (001) film: the strain changes"], "method": "Plane-wave PAW DFT in our DFT code, with static nuclei, in a neutral periodic cell of 32 formula units, Hf28Al2Ta2O64. Structures were searched with the learned potential PET-MAD, which also proposed the steps, and relaxed on r²SCAN+rVV10's forces at the k-point (¼, ¼, ¼). Values in r²SCAN, PBEsol and LDA are each relaxed again in that functional, on its own lattice, and HSE06's are single points on the r²SCAN+rVV10 structures. Energies, gaps and charges are taken on four k-points that include Γ, after a search for lower electronic states, which also tries spin in the main method, and in the others if the gap is narrow. A gap is between the last filled and the first empty level there, a defect's included. The smooth cutoff is centred at 570 eV, or 510 eV in HSE06. The film is a bulk cell with no surfaces, whose plane is held at this strain from the same composition's stress-free polar phase (positive is tensile). It can stretch and shear out of that plane. The polar phase's long axis is a, its polar and spacer layers alternate along b, and its polar axis is c. Space groups are those of the pure oxides. The starting state was tested for a plateau by relaxing its atoms further, towards 0.001 eV/Å, and then its cell if they moved, and any fall of over 0.5 meV per formula unit was kept. The reversed states and any minimum on a route weren't tested so. The cations are in one fixed quasi-random arrangement. Coordinations are Hoppe's effective ones, with their weighted bond lengths. The dopants' and vacancies' sites aren't searched again in the reversed state, so it can differ in energy. Uniform reversal is a climbing elastic band on which the rows of anions along c are held in step, as is the ions' net shift along a and b. The atoms are otherwise free. A barrier is its top over the starting state. That top wasn't tested for a second unstable direction, so a lower way may lie beside it. The polarisation is half the charge that a reversal moves along c, by Berry phases. Those phases, and the images' and the reversed state's energies, are at (¼, ¼, ¼). The steepest slope is the field along c at which the band's own path would run downhill throughout. Nothing is relaxed in a field, so it only estimates the intrinsic coercive field. Real films switch by nuclei and moving walls, at lower fields. The free path holds no atoms, and its barrier depends on the cell's size. It was searched with PET-MAD, on which its way between the saddles rests. The other methods have only the saddle that is highest in the main one.", "known_errors": ["The checks against measurements give mean differences, for r²SCAN+rVV10 unless another method is named. Our marks were set beforehand. A value's is in brackets, and changes between compositions or stresses have to be within 50% of their size, with 80% going the right way.", "The polarisation by the tetragonal route, against spontaneous ones inferred from Y-doped HfO2 films: 12% off on 3 values (mark 20%). This met our marks.", "That polarisation, against √3 times the remanent one of (111) HfO2 films with Ce, Y or Zr: 2.1 times as large on 5 values (mark 20%); the changes are 46% off; 2 of 2 go the right way. This missed our marks. A remanent value counts only the part of a film that is polar and switches.", "The steepest slope of a uniform reversal's energy against its polarisation, on the route where it's least, against the coercive fields along c of (111) HfO2 films with Ce, Y or Zr: 7.7 times as large on 5 values (mark 50%). This missed our marks. Films switch by nuclei and moving walls.", "Barriers have no measured values. Other dopants weren't checked, nor the effects of vacancies or strain.", "VASP's r²SCAN+rVV10 differs by 4% on 22 barriers (of 74 meV per formula unit on average).", "In undoped crystals, on 24 barriers (of 106 meV per formula unit on average), the differences from the RPA are 5% for r²SCAN+rVV10, 7% for r²SCAN, 5% for PBEsol, 9% for LDA and 12% for HSE06.", "The free path is searched twice, the second time harder, and the lower sound one is kept. ", "Our DFT code warns that the Berry phases' mesh is coarse, but 2×2×4 k-points changed 15 polarisations by 0.3% at most.", "Another quasi-random arrangement of the dopants changed 48 uniform barriers by 11% on average, and 37 meV per formula unit at most."], "starting_state": {"r²SCAN+rVV10": {"a_b_c_A": [5.233, 4.979, 5.022], "angles_deg": [90.7, 89.2, 90.0], "volume_per_cation_site_A3": 32.71, "by_element": {"Al": {"coordination": 5.7, "bond_A": 1.961, "bader_charge_e": 2.6}, "Hf": {"coordination": 6.6, "bond_A": 2.124, "bader_charge_e": 2.73}, "Ta": {"coordination": 6.6, "bond_A": 2.037, "bader_charge_e": 3.04}, "O": {"coordination": 3.3, "bond_A": 2.105, "bader_charge_e": -1.37}}, "mean_anion_shifts_from_fluorite_A": {"tetragonal_along_a": 0.372, "polar_along_c": 0.257, "antipolar_along_c": 0.284}, "mean_stress_in_the_plane_GPa": 0.0}, "gap_eV": {"r²SCAN+rVV10": 4.27, "HSE06": 5.43}}, "uniform_reversal": {"by the tetragonal structure": {"motion": "The threefold oxygens go back through their fluorite sites, and the same layers end polar.", "barrier_meV_per_formula_unit": {"r²SCAN+rVV10": 56.0, "LDA": 60.2, "HSE06": 48.9}, "polarisation_uC_per_cm2": {"r²SCAN+rVV10": 49.1, "r²SCAN": 46.0, "PBEsol": 49.6, "LDA": 52.8}, "steepest_slope_as_a_field_there_and_back_MV_per_cm": {"r²SCAN+rVV10": [11.9, 15.1], "LDA": [13.2, 16.4]}, "reversed_state's_energy_meV_per_formula_unit": {"r²SCAN+rVV10": 2.3, "r²SCAN": 2.1, "PBEsol": 2.4, "LDA": 2.4}, "no_field": "In r²SCAN and PBEsol the band takes another way, or is too irregular for one.", "r²SCAN+rVV10": {"tetragonal_minimum": "a distorted one, in which only 64% of the Hf and Zr that could have eight bonds keep them", "anions'_mean_travel_against_the_cations_A": 0.513, "effective_charge_of_an_anion_over_that_travel_e": -1.95, "images": {"charge_switched_uC_per_cm2": [0.0, 6.7, 14.1, 22.3, 31.4, 41.4, 48.6, 52.0, 58.9, 68.9, 80.5, 90.4, 98.1], "energy_meV_per_formula_unit": [0.0, 8.6, 26.3, 39.3, 43.3, 40.3, 36.3, 40.7, 50.7, 56.4, 44.4, 15.8, 2.3], "largest_force_left_eV_per_A": 0.04}}, "top": {"r²SCAN+rVV10": {"a_b_c_A": [5.233, 4.979, 5.048], "angles_deg": [90.0, 87.9, 90.0], "volume_per_cation_site_A3": 32.86, "by_element": {"Al": {"coordination": 4.0, "bond_A": 1.831, "bader_charge_e": 2.59}, "Hf": {"coordination": 6.2, "bond_A": 2.106, "bader_charge_e": 2.73}, "Ta": {"coordination": 5.6, "bond_A": 1.992, "bader_charge_e": 3.03}, "O": {"coordination": 3.0, "bond_A": 2.078, "bader_charge_e": -1.37}}, "mean_anion_shifts_from_fluorite_A": {"tetragonal_along_a": 0.354, "polar_along_c": -0.1, "antipolar_along_c": -0.127}, "mean_stress_in_the_plane_GPa": -3.2}, "gap_eV": {"r²SCAN+rVV10": 4.41, "HSE06": 5.56}}}, "with the layers changing roles": {"motion": "The spacer layers turn polar as the polar ones turn into spacers. Halfway is the Pbcn structure, or the tetragonal one where the antipolar shift vanishes.", "barrier_meV_per_formula_unit": {"r²SCAN+rVV10": 50.0, "PBEsol": 41.3, "LDA": 56.0, "HSE06": 35.4}, "polarisation_uC_per_cm2": {"r²SCAN+rVV10": 48.9, "r²SCAN": 45.9, "PBEsol": 49.5, "LDA": 52.7}, "steepest_slope_as_a_field_there_and_back_MV_per_cm": {"r²SCAN+rVV10": [20.7, 18.7], "r²SCAN": [21.8, 19.4], "PBEsol": [22.7, 22.4], "LDA": [24.1, 23.2]}, "reversed_state's_energy_meV_per_formula_unit": {"r²SCAN+rVV10": 9.4, "r²SCAN": 9.1, "PBEsol": 8.6, "LDA": 8.7}, "antipolar_shift_near_halfway_A": {"r²SCAN+rVV10": 0.25, "r²SCAN": 0.26, "PBEsol": 0.25, "LDA": 0.24}, "r²SCAN+rVV10": {"anions'_mean_travel_against_the_cations_A": 0.511, "effective_charge_of_an_anion_over_that_travel_e": -1.95, "images": {"charge_switched_uC_per_cm2": [0.0, 5.4, 11.2, 18.9, 26.5, 34.4, 41.0, 44.3, 47.8, 53.7, 62.5, 71.4, 79.9, 84.4, 91.4, 97.8], "energy_meV_per_formula_unit": [0.0, 8.5, 10.7, 12.2, 31.4, 33.3, 16.3, 3.2, 11.4, 35.2, 50.2, 40.0, 33.0, 40.2, 27.0, 9.4], "largest_force_left_eV_per_A": 0.07}}, "top": {"r²SCAN+rVV10": {"a_b_c_A": [5.233, 4.979, 5.101], "angles_deg": [90.9, 84.2, 90.0], "volume_per_cation_site_A3": 33.06, "by_element": {"Al": {"coordination": 5.6, "bond_A": 1.942, "bader_charge_e": 2.6}, "Hf": {"coordination": 6.4, "bond_A": 2.101, "bader_charge_e": 2.73}, "Ta": {"coordination": 6.1, "bond_A": 2.01, "bader_charge_e": 3.03}, "O": {"coordination": 3.2, "bond_A": 2.086, "bader_charge_e": -1.37}}, "mean_anion_shifts_from_fluorite_A": {"tetragonal_along_a": 0.393, "polar_along_c": -0.069, "antipolar_along_c": 0.252}, "mean_stress_in_the_plane_GPa": -5.9}, "gap_eV": {"r²SCAN+rVV10": 4.3, "HSE06": 5.46}}}, "across the cation planes": {"motion": "The threefold oxygens go on through a plane of cations, by the Pbcm structure. That moves charge the opposite way to the other two routes.", "barrier_meV_per_formula_unit": {"r²SCAN+rVV10": 164.3, "r²SCAN": 181.0, "PBEsol": 163.7, "LDA": 157.6, "HSE06": 193.6}, "polarisation_uC_per_cm2": {"r²SCAN+rVV10": 74.0, "r²SCAN": 76.0, "PBEsol": 73.4, "LDA": 72.5}, "steepest_slope_as_a_field_there_and_back_MV_per_cm": {"r²SCAN+rVV10": [16.5, 16.6], "r²SCAN": [17.8, 17.6], "PBEsol": [16.7, 16.0], "LDA": [16.6, 15.9]}, "reversed_state's_energy_meV_per_formula_unit": {"r²SCAN+rVV10": 2.3, "r²SCAN": 2.8, "PBEsol": 2.7, "LDA": 2.3}, "r²SCAN+rVV10": {"anions'_mean_travel_against_the_cations_A": 0.744, "effective_charge_of_an_anion_over_that_travel_e": -2.03, "images": {"charge_switched_uC_per_cm2": [0.0, 7.6, 20.1, 35.8, 53.6, 72.5, 93.7, 112.5, 127.6, 139.7, 148.0], "energy_meV_per_formula_unit": [0.0, 9.8, 48.9, 100.4, 146.0, 164.4, 142.8, 96.9, 54.2, 13.7, 2.3], "largest_force_left_eV_per_A": 0.04}}, "top": {"r²SCAN+rVV10": {"a_b_c_A": [5.233, 4.979, 4.911], "angles_deg": [90.4, 89.9, 90.0], "volume_per_cation_site_A3": 31.99, "by_element": {"Al": {"coordination": 5.4, "bond_A": 1.961, "bader_charge_e": 2.6}, "Hf": {"coordination": 6.3, "bond_A": 2.123, "bader_charge_e": 2.72}, "Ta": {"coordination": 5.8, "bond_A": 1.999, "bader_charge_e": 3.01}, "O": {"coordination": 3.1, "bond_A": 2.09, "bader_charge_e": -1.36}}, "mean_anion_shifts_from_fluorite_A": {"tetragonal_along_a": 0.367, "polar_along_c": 0.607, "antipolar_along_c": 0.609}, "mean_stress_in_the_plane_GPa": 2.5}, "gap_eV": {"r²SCAN+rVV10": 4.21, "HSE06": 5.33}}}}, "easiest_uniform_route": {"r²SCAN+rVV10": "with the layers changing roles", "LDA": "with the layers changing roles", "HSE06": "with the layers changing roles"}, "lowest_free_path_found": {"search": "PET-MAD relaxed 14 paths, towards 3 reversed states. The one that was kept, by its r²SCAN+rVV10 top, began as the route by the tetragonal structure, taken as a moving front. It has 3 high summits in PET-MAD, of which r²SCAN+rVV10 refined 1.", "barrier_meV_per_formula_unit": {"r²SCAN+rVV10": 45.2, "PBEsol": 43.9, "LDA": 47.4, "HSE06": 38.5}, "r²SCAN+rVV10": {"barrier_eV_per_cell": 1.45, "barrier_over_the_lowest_uniform_one": 0.9, "rows_of_oxygen_at_the_top": {"under a fifth of the way": 0, "on their way": 6, "over four fifths of the way": 2}}, "top": {"r²SCAN+rVV10": {"a_b_c_A": [5.233, 4.979, 5.048], "angles_deg": [89.3, 88.8, 90.0], "volume_per_cation_site_A3": 32.88, "by_element": {"Al": {"coordination": 4.6, "bond_A": 1.859, "bader_charge_e": 2.59}, "Hf": {"coordination": 6.3, "bond_A": 2.111, "bader_charge_e": 2.73}, "Ta": {"coordination": 5.8, "bond_A": 2.004, "bader_charge_e": 3.03}, "O": {"coordination": 3.0, "bond_A": 2.083, "bader_charge_e": -1.37}}, "mean_anion_shifts_from_fluorite_A": {"tetragonal_along_a": 0.35, "polar_along_c": -0.071, "antipolar_along_c": -0.113}, "mean_stress_in_the_plane_GPa": -2.0}, "gap_eV": {"r²SCAN+rVV10": 4.38, "HSE06": 5.55}}}, "changes": {"from": "HfO2 with Al on 6.25% of the cation sites and Ta on 6.25% of the cation sites, stress-free", "the barrier to uniform reversal by the tetragonal structure, in meV per formula unit": {"r²SCAN+rVV10": 2.1, "LDA": 1.2, "HSE06": 5.7, "methods_agree_on_the_sign": "too close to tell among these, but there is no value in r²SCAN and PBEsol"}, "the barrier to uniform reversal with the layers changing roles, in meV per formula unit": {"r²SCAN+rVV10": 0.2, "PBEsol": -10.4, "HSE06": 16.2, "methods_agree_on_the_sign": "no"}, "the barrier to uniform reversal across the cation planes, in meV per formula unit": {"r²SCAN+rVV10": 6.4, "r²SCAN": 8.5, "PBEsol": 6.2, "LDA": 3.8, "HSE06": 5.1, "methods_agree_on_the_sign": "yes"}, "the barrier on the lowest free path found, in meV per formula unit": {"r²SCAN+rVV10": 5.0, "LDA": 5.2, "methods_agree_on_the_sign": "yes among these, but there is no value in r²SCAN"}, "the polarisation that reverses by the tetragonal structure, in μC/cm²": {"r²SCAN+rVV10": -0.2, "r²SCAN": -0.3, "PBEsol": -0.3, "LDA": -0.3, "methods_agree_on_the_sign": "too close to tell"}, "the polarisation that reverses across the cation planes, in μC/cm²": {"r²SCAN+rVV10": -0.1, "r²SCAN": -0.8, "PBEsol": -0.1, "LDA": 0.4, "methods_agree_on_the_sign": "no"}}, "r²SCAN+rVV10_structure_at_the_top_with_the_layers_changing_roles": {"cell_A": [[10.467, 0.0, 0.0], [0.0, 9.958, 0.0], [1.025, -0.154, 10.15]], "fractional_positions": {"Al": "0.0381 0.9917 0.0099; 0.5430 0.4881 0.5088", "Hf": "0.0135 0.9862 0.5378; 0.9842 0.2194 0.2497; 0.9821 0.2468 0.7715; 0.0104 0.4814 0.0369; 0.0162 0.4864 0.5212; 0.9769 0.7576 0.2708; 0.9859 0.7381 0.7691; 0.2241 0.0000 0.2710; 0.2362 0.0225 0.7582; 0.2634 0.2632 0.0383; 0.2722 0.2723 0.5258; 0.2221 0.4961 0.7749; 0.2688 0.7685 0.0192; 0.2618 0.7602 0.5362; 0.5163 0.9871 0.0205; 0.5114 0.9817 0.5369; 0.4857 0.2362 0.2694; 0.4770 0.2571 0.7707; 0.5138 0.4858 0.0388; 0.4835 0.7480 0.2720; 0.7230 0.9983 0.2727; 0.7336 0.0222 0.7580; 0.7641 0.2564 0.0345; 0.7688 0.2668 0.5214; 0.7372 0.5210 0.2563; 0.7283 0.4979 0.7720; 0.7720 0.7731 0.0250; 0.7656 0.7625 0.5363", "Ta": "0.2333 0.5233 0.2581; 0.4860 0.7181 0.7475", "O": "0.1472 0.1147 0.1233; 0.0641 0.0959 0.3705; 0.1523 0.1200 0.6116; 0.0650 0.1006 0.8617; 0.1129 0.3707 0.1697; 0.1928 0.4084 0.4118; 0.1056 0.3697 0.6536; 0.1462 0.3626 0.9128; 0.1609 0.6100 0.1103; 0.0685 0.6011 0.3529; 0.1513 0.6163 0.6301; 0.0671 0.6043 0.8803; 0.1027 0.8708 0.1522; 0.1502 0.8634 0.4116; 0.1145 0.8710 0.6655; 0.1881 0.9057 0.9186; 0.4065 0.1446 0.1111; 0.3136 0.1517 0.3600; 0.3961 0.1282 0.6299; 0.3182 0.1506 0.8754; 0.3589 0.3891 0.1717; 0.4439 0.3602 0.4308; 0.3473 0.3734 0.6734; 0.3977 0.3878 0.9166; 0.3969 0.6355 0.1265; 0.3131 0.6487 0.3640; 0.4173 0.6246 0.5988; 0.3182 0.6522 0.8457; 0.3577 0.8886 0.1515; 0.3984 0.8789 0.4120; 0.3637 0.8702 0.6670; 0.4422 0.8432 0.9073; 0.6470 0.1170 0.1297; 0.5609 0.0966 0.3745; 0.6547 0.1104 0.6044; 0.5644 0.1066 0.8588; 0.6114 0.3713 0.1664; 0.6890 0.4053 0.4179; 0.6035 0.3724 0.6532; 0.6495 0.3699 0.9134; 0.6535 0.6178 0.1069; 0.5652 0.6005 0.3606; 0.6472 0.6155 0.6257; 0.5603 0.6015 0.8650; 0.6036 0.8681 0.1547; 0.6480 0.8628 0.4124; 0.6072 0.8622 0.6698; 0.6881 0.9063 0.9181; 0.9099 0.1177 0.0955; 0.8128 0.1497 0.3526; 0.8983 0.1361 0.6235; 0.8152 0.1585 0.8627; 0.8626 0.3720 0.1636; 0.9402 0.3463 0.4139; 0.8586 0.3882 0.6549; 0.8990 0.3857 0.9099; 0.8988 0.6282 0.1296; 0.8209 0.6469 0.3753; 0.9091 0.6415 0.6098; 0.8143 0.6526 0.8582; 0.8457 0.8692 0.1758; 0.8989 0.8850 0.4161; 0.8627 0.8830 0.6672; 0.9424 0.8617 0.9297"}}, "notes_on_the_results": {"doubts": ["In r²SCAN the band by the tetragonal structure settled on another way than in r²SCAN+rVV10, so its top (53.1 meV per formula unit) isn't counted as this route's barrier.", "In PBEsol the band by the tetragonal structure settled on another way than in r²SCAN+rVV10, so its top (43.9 meV per formula unit) isn't counted as this route's barrier.", "In r²SCAN no saddle was found near the free path's top, so it has no value there."]}, "run_times": ["tighter r²SCAN+rVV10 relaxations of the phases in our DFT code, 7 runs (96 atoms): 67 to 432 s each on 8 vCPUs (AMD EPYC 9755, Intel Xeon).", "one route's r²SCAN+rVV10 relaxations and elastic bands in our DFT code, with starts and steps from PET-MAD, 4 runs (96 atoms): 1,178 to 2,753 s each on 8 vCPUs (AMD EPYC 9755).", "a search for paths with PET-MAD, and its r²SCAN+rVV10 saddles in our DFT code, 2 runs (96 atoms): 1,367 to 2,414 s each on 16 vCPUs (AMD EPYC 9755).", "r²SCAN+rVV10 single points in our DFT code, with a search for lower electronic states and Bader charges (96 atoms): 3,032 s on 8 vCPUs (AMD EPYC 9755).", "the phases, bands and saddle relaxed again in r²SCAN, in our DFT code, with steps from PET-MAD (96 atoms): 7,694 s on 8 vCPUs (AMD EPYC 9755).", "tighter r²SCAN relaxations of the phases in our DFT code (96 atoms): 494 s on 8 vCPUs (AMD EPYC 9755).", "r²SCAN single points in our DFT code, with a search for lower electronic states (96 atoms): 1,038 s on 8 vCPUs (AMD EPYC 9755).", "the phases, bands and saddle relaxed again in PBEsol, in our DFT code, with steps from PET-MAD (96 atoms): 4,625 s on 8 vCPUs (AMD EPYC 9755).", "tighter PBEsol relaxations of the phases in our DFT code (96 atoms): 337 s on 8 vCPUs (AMD EPYC 9755).", "PBEsol single points in our DFT code, with a search for lower electronic states (96 atoms): 256 s on 8 vCPUs (AMD EPYC 9755).", "the phases, bands and saddle relaxed again in LDA, in our DFT code, with steps from PET-MAD (96 atoms): 2,019 s on 8 vCPUs (AMD EPYC 9755).", "tighter LDA relaxations of the phases in our DFT code (96 atoms): 271 s on 8 vCPUs (AMD EPYC 9755).", "LDA single points in our DFT code, with a search for lower electronic states (96 atoms): 336 s on 8 vCPUs (AMD EPYC 9755).", "HSE06 single points in our DFT code, with a search for lower electronic states (96 atoms): 88 s on one H100.", "r²SCAN+rVV10 single points in our DFT code, with a search for lower electronic states and Berry phases (96 atoms): 2,824 s on 8 vCPUs (AMD EPYC 9755).", "r²SCAN single points in our DFT code, with a search for lower electronic states and Berry phases (96 atoms): 4,080 s on 8 vCPUs (AMD EPYC 9755).", "PBEsol single points in our DFT code, with a search for lower electronic states and Berry phases (96 atoms): 1,370 s on 8 vCPUs (AMD EPYC 9755).", "LDA single points in our DFT code, with a search for lower electronic states and Berry phases (96 atoms): 897 s on 8 vCPUs (AMD EPYC 9755)."]}